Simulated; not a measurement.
{"formula": "InSnSe3", "space_group": "P-31m", "property": "electric field gradients and quadrupole couplings", "method": {"name": "r²SCAN+rVV10", "program": "dft", "known_error": "In our tests on 74 crystals, 83 quadrupole couplings of various elements lay typically 10% from the measured ones, and within 25% four times in five, though small ones can be far off."}, "notes": ["The gradients are for atoms at rest. Vzz is the tensor's principal value of largest size. A coupling is the size of eQVzz/h, for the isotope's tabulated quadrupole moment Q (Stone, IAEA, INDC(NDS)-0833, 2021).", "Spin–orbit coupling is left out, which can move the gradients at and beside In and Sn. In our tests it moved some heavy elements' by next to nothing, and Bi's in Bi₂Se₃ by over half."], "caution": "The crystal's structure or ground state is in some doubt; see the notes after the results.", "values": {"sites": {"In": {"Vzz_1e21_V_per_m2": -2.05, "asymmetry": 0.0, "Vzz_axis": "along c", "isotope": "115In", "quadrupole_coupling_size_MHz": 38.2, "highest_NQR_line_MHz": 6.36}, "Sn": {"Vzz_1e21_V_per_m2": -10.9, "asymmetry": 0.0}, "Se": {"Vzz_1e21_V_per_m2": 22.6, "asymmetry": 0.13}}}, "structure": {"cell": {"a": 6.791, "c": 6.957}, "sites": [["In", "2c", "1/3", "2/3", 0], ["Sn", "2e", 0, 0, 0.1935], ["Se", "6k", 0.3691, 0, 0.2595]], "relaxed_in": "r²SCAN+rVV10", "starting_structure": "a calculated one from the Alexandria database"}, "ground_state": {"method": "r²SCAN+rVV10", "program": "dft", "energy_above_hull_meV_per_atom": 84, "magnetic_order": "none"}, "notes_on_the_results": {"notes": ["By Löwdin's projections, In's p orbital along the axis of Vzz holds 0.55 electrons, and the two across it 0.52 each on average. These counts move charge from anions to cations, so they compare only between sites with like neighbours, and to about 0.03 electron. In our tests an imbalance of under 0.2 electron followed the gradient poorly.", "The remaining notes are on the crystal's structure and ground state.", "In r²SCAN+rVV10, a gap as narrow as this crystal's is often half the real one, or less."]}, "run_times": {"this_property": ["r²SCAN+rVV10 single point with electric field gradients (10 atoms, 150 k-points): 18 s on 4 vCPUs (Intel Xeon).", "r²SCAN+rVV10 single point (10 atoms, 150 k-points): 16 s on 4 vCPUs (AMD EPYC).", "Together these used 2.3 vCPU-minutes."]}}